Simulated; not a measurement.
{"formula": "Ca2AgSn8", "space_group": "P4/mmm", "property": "Bader charges", "method": {"name": "r²SCAN, with Bader's analysis of the density", "program": "our DFT code", "known_error": "In our tests on over 100 crystals, our DFT code's and VASP's mean charges of an element differed by 0.01 e in the median, and by about 0.3 e at most, in perchlorates, where our DFT code's match a calculation with all the electrons."}, "notes": ["Sites are numbered by element in the order of the structure's list, and are given only where an element's atoms differ by 0.05 e or more.", "A Bader charge is not an oxidation state: in a salt it's usually smaller, and in an alloy it also counts how the atoms share the space.", "Our own script averages the atoms' charges, and gives any maximum of the density on a bond between two like atoms of a non-metal or metalloid to those atoms.", "Electrons between the atoms, as in an electride, count as an atom's unless the density has a maximum there.", "The values leave out spin–orbit coupling.", "The remaining notes are on the crystal's structure and ground state.", "r²SCAN puts grey tin, the reference for Sn, about 0.1 eV per atom too far below white tin, the metal (against the real difference in Mehl et al., arXiv:2010.07168). So a metal's formation energy can be about 0.1 eV too high for each Sn atom, as our fit to measured intermetallics also finds, with a wide scatter. That changes its energy above the hull only where elemental Sn is a competing phase."], "structure": {"cell": {"a": 4.753, "c": 12.946}, "sites": [["Ca", "2g", 0, 0, 0.3205], ["Ag", "1a", 0, 0, 0], ["Sn", "2e", 0, 0.5, 0.5], ["Sn", "2h", 0.5, 0.5, 0.3142], ["Sn", "4i", 0, 0.5, 0.1323]], "relaxed_in": "r²SCAN", "starting_structure": "a calculated one from the Alexandria database"}, "values": {"mean_charges_e": {"Ca": 1.34, "Ag": -0.31, "Sn": -0.3}, "charges_of_unlike_sites_e": {"Sn1": -0.49, "Sn2": -0.43, "Sn3": -0.13}, "mean_basin_volumes_Å3": {"Ca": 14.6, "Ag": 20.9, "Sn": 30.3}}, "ground_state": {"method": "r²SCAN", "program": "our DFT code", "energy_above_hull_meV_per_atom": 122, "magnetic_order": "none"}, "run_times": {"this_property": ["Our DFT code, r²SCAN single point with Bader charges (11 atoms, 324 k-points): 29 s on 4 vCPUs (AMD EPYC)."]}}